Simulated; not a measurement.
{"material": "amorphous Nb₀.₉Ga₀.₁O₂.₄ on 4H-SiC", "family": "amorphous insulators on GaN and silicon carbide", "design": {"channel": "4H-SiC", "host": "Nb", "guest": "Ga", "share": 0.1, "nitrogen": 0}, "what": "one periodic stack of amorphous Nb₀.₉Ga₀.₁O₂.₄ and 4H-SiC(0001), with two interfaces", "formula": "Ga3Nb25C120H24O79Si120", "method": "Quenched from the melt with the learned potential PET-MAD, and partly relaxed in r²SCAN with the channel's inner planes held. The barriers use this stack's line-up, HSE06 edges for the channel, and dielectric-dependent PBE0 edges for the vibrating glass. The channel is two mirrored halves, whose backs are capped with hydrogen and face each other across a gap.", "check_against_measurements": {"summary": "Barriers for holes were compared with 18 photoemission values from three groups, mostly of simple oxides on GaN. A change of insulator within one group's values was 0.63 eV off, against 1.03 eV for predicting no change, but among the metal oxides alone it was hardly better than predicting no change. Barriers for electrons failed the same check (1.6 eV off, no better than no change), and oxynitrides, the interface's own dipole and the other properties are unchecked.", "properties": {"barrier for holes": {"bar": "missed, with an error in a change of 0.63 eV, where 0.5 was allowed and predicting no change gives 1.03", "least_change_taken_as_resolved": "0.65 eV"}}, "failed": {"barrier for electrons": "an error in a change of 1.63 eV, against a bar of 0.50 and 1.60 for predicting no change"}}, "caveats": ["The hybrid's gaps of these glasses can miss those of real films by about 2 eV either way. Silica's is 9.9 eV against a measured 8.9 (Afanas'ev and Stesmans, 2000), and MgO's barriers on GaN are 2.3 eV for holes and 0.1 for electrons, against a measured 1.2 and 2.8 (Supardan and colleagues, 2019)."], "caution": "Some of these results are doubtful; see the notes after them.", "quench_ps": 13.8, "barriers_ev": {"electrons": -0.331, "holes": 2.603}, "r2scan_gap_at_one_k_point_ev": 1.854, "largest_force_left_ev_angstrom": 0.126, "structure_from_learned_potential": {"lattice_angstrom": [[9.228, 5.328, 0.0], [-9.228, 5.328, 0.0], [0.0, 0.0, 50.073]], "sites_fractional": [["Si", 0.9993, 0.5014, 0.5476], ["Si", 0.1725, 0.8366, 0.5489], ["Si", 0.0011, 0.0037, 0.5472], ["Si", 0.1669, 0.3366, 0.546], ["Si", 0.3364, 0.6665, 0.548], ["Si", 0.332, 0.1694, 0.5464], ["Si", 0.4989, 0.5015, 0.5477], ["Si", 0.6714, 0.8383, 0.5476], ["Si", 0.502, 0.0065, 0.5481], ["Si", 0.6706, 0.3347, 0.5458], ["Si", 0.8339, 0.6633, 0.5491], ["Si", 0.8346, 0.1681, 0.5456], ["C", 0.169, 0.6685, 0.5359], ["C", 0.3346, 0.0026, 0.5349], ["C", 0.1661, 0.1689, 0.534], ["C", 0.3345, 0.5015, 0.534], ["C", 0.502, 0.8371, 0.5361], ["C", 0.5017, 0.3356, 0.5351], ["C", 0.6686, 0.6684, 0.5361], ["C", 0.8354, 0.0016, 0.5339], ["C", 0.6675, 0.167, 0.5339], ["C", 0.8352, 0.5021, 0.5341], ["C", 0.0018, 0.834, 0.5368], ["C", 0.0006, 0.3362, 0.5342], ["Si", 0.167, 0.667, 0.4976], ["Si", 0.3334, 0.0001, 0.4972], ["Si", 0.1662, 0.1668, 0.4967], ["Si", 0.3335, 0.5003, 0.4968], ["Si", 0.5003, 0.8341, 0.4976], ["Si", 0.5001, 0.3339, 0.4971], ["Si", 0.6672, 0.6669, 0.4977], ["Si", 0.8337, 0.0001, 0.4967], ["Si", 0.6664, 0.1663, 0.4967], ["Si", 0.8339, 0.5007, 0.4969], ["Si", 0.0003, 0.8331, 0.4979], ["Si", 0.0, 0.3341, 0.4968], ["C", 0.1667, 0.5, 0.4845], ["C", 0.3333, 0.8333, 0.4845], ["C", 0.1667, 1.0, 0.4845], ["C", 0.3333, 0.3333, 0.4845], ["C", 0.5, 0.6667, 0.4845], ["C", 0.5, 0.1667, 0.4845], ["C", 0.6667, 0.5, 0.4845], ["C", 0.8333, 0.8333, 0.4845], ["C", 0.6667, 1.0, 0.4845], ["C", 0.8333, 0.3333, 0.4845], ["C", 0.0, 0.6667, 0.4845], ["C", 0.0, 0.1667, 0.4845], ["Si", 0.1667, 0.5, 0.4467], ["Si", 0.3333, 0.8333, 0.4467], ["Si", 0.1667, 1.0, 0.4467], ["Si", 0.3333, 0.3333, 0.4467], ["Si", 0.5, 0.6667, 0.4467], ["Si", 0.5, 0.1667, 0.4467], ["Si", 0.6667, 0.5, 0.4467], ["Si", 0.8333, 0.8333, 0.4467], ["Si", 0.6667, 1.0, 0.4467], ["Si", 0.8333, 0.3333, 0.4467], ["Si", 0.0, 0.6667, 0.4467], ["Si", 0.0, 0.1667, 0.4467], ["C", 0.1667, 0.6667, 0.4341], ["C", 0.3333, 0.0, 0.4341], ["C", 0.1667, 0.1667, 0.4341], ["C", 0.3333, 0.5, 0.4341], ["C", 0.5, 0.8333, 0.4341], ["C", 0.5, 0.3333, 0.4341], ["C", 0.6667, 0.6667, 0.4341], ["C", 0.8333, 0.0, 0.4341], ["C", 0.6667, 0.1667, 0.4341], ["C", 0.8333, 0.5, 0.4341], ["C", 0.0, 0.8333, 0.4341], ["C", 0.0, 0.3333, 0.4341], ["Si", 0.1667, 0.6667, 0.3964], ["Si", 0.3333, 0.0, 0.3964], ["Si", 0.1667, 0.1667, 0.3964], ["Si", 0.3333, 0.5, 0.3964], ["Si", 0.5, 0.8333, 0.3964], ["Si", 0.5, 0.3333, 0.3964], ["Si", 0.6667, 0.6667, 0.3964], ["Si", 0.8333, 0.0, 0.3964], ["Si", 0.6667, 0.1667, 0.3964], ["Si", 0.8333, 0.5, 0.3964], ["Si", 0.0, 0.8333, 0.3964], ["Si", 0.0, 0.3333, 0.3964], ["C", 1.0, 0.5, 0.384], ["C", 0.1667, 0.8333, 0.384], ["C", 0.0, 0.0, 0.384], ["C", 0.1667, 0.3333, 0.384], ["C", 0.3333, 0.6667, 0.384], ["C", 0.3333, 0.1667, 0.384], ["C", 0.5, 0.5, 0.384], ["C", 0.6667, 0.8333, 0.384], ["C", 0.5, 1.0, 0.384], ["C", 0.6667, 0.3333, 0.384], ["C", 0.8333, 0.6667, 0.384], ["C", 0.8333, 0.1667, 0.384], ["Si", 1.0, 0.5, 0.3461], ["Si", 0.1667, 0.8333, 0.3461], ["Si", 0.0, 0.0, 0.3461], ["Si", 0.1667, 0.3333, 0.3461], ["Si", 0.3333, 0.6667, 0.3461], ["Si", 0.3333, 0.1667, 0.3461], ["Si", 0.5, 0.5, 0.3461], ["Si", 0.6667, 0.8333, 0.3461], ["Si", 0.5, 1.0, 0.3461], ["Si", 0.6667, 0.3333, 0.3461], ["Si", 0.8333, 0.6667, 0.3461], ["Si", 0.8333, 0.1667, 0.3461], ["C", 0.1667, 0.6667, 0.3336], ["C", 0.3333, 0.0, 0.3336], ["C", 0.1667, 0.1667, 0.3336], ["C", 0.3333, 0.5, 0.3336], ["C", 0.5, 0.8333, 0.3336], ["C", 0.5, 0.3333, 0.3336], ["C", 0.6667, 0.6667, 0.3336], ["C", 0.8333, 0.0, 0.3336], ["C", 0.6667, 0.1667, 0.3336], ["C", 0.8333, 0.5, 0.3336], ["C", 0.0, 0.8333, 0.3336], ["C", 0.0, 0.3333, 0.3336], ["H", 0.1667, 0.6667, 0.3122], ["H", 0.3333, 0.0, 0.3122], ["H", 0.1667, 0.1667, 0.3122], ["H", 0.3333, 0.5, 0.3122], ["H", 0.5, 0.8333, 0.3122], ["H", 0.5, 0.3333, 0.3122], ["H", 0.6667, 0.6667, 0.3122], ["H", 0.8333, 0.0, 0.3122], ["H", 0.6667, 0.1667, 0.3122], ["H", 0.8333, 0.5, 0.3122], ["H", 0.0, 0.8333, 0.3122], ["H", 0.0, 0.3333, 0.3122], ["Si", 0.9967, 0.5029, 0.999], ["Si", 0.1671, 0.84, 0.9989], ["Si", 0.9953, 0.0014, 0.0004], ["Si", 0.169, 0.3419, 0.999], ["Si", 0.3336, 0.6814, 0.9977], ["Si", 0.3295, 0.1686, 0.0001], ["Si", 0.4977, 0.5013, 0.9998], ["Si", 0.6664, 0.8367, 0.0014], ["Si", 0.505, 0.005, 0.0004], ["Si", 0.6678, 0.3349, 0.9997], ["Si", 0.831, 0.6651, 0.9998], ["Si", 0.8332, 0.1707, 0.9999], ["C", 0.1639, 0.6711, 0.0114], ["C", 0.3348, 0.0037, 0.0121], ["C", 0.1637, 0.1702, 0.0123], ["C", 0.3342, 0.5095, 0.0114], ["C", 0.5005, 0.8374, 0.013], ["C", 0.4986, 0.3342, 0.012], ["C", 0.6655, 0.6674, 0.0122], ["C", 0.833, 0.0035, 0.0132], ["C", 0.6677, 0.1703, 0.0131], ["C", 0.8318, 0.5012, 0.0131], ["C", 0.9986, 0.8353, 0.0119], ["C", 0.0013, 0.3382, 0.0117], ["Si", 0.1661, 0.6673, 0.0495], ["Si", 0.3336, 0.0006, 0.05], ["Si", 0.166, 0.1675, 0.0501], ["Si", 0.3334, 0.5024, 0.0496], ["Si", 0.4996, 0.8336, 0.0503], ["Si", 0.4998, 0.3333, 0.05], ["Si", 0.6663, 0.6663, 0.0501], ["Si", 0.8335, 0.0009, 0.0505], ["Si", 0.6669, 0.1673, 0.0504], ["Si", 0.8332, 0.5001, 0.0503], ["Si", 0.9999, 0.8333, 0.0499], ["Si", 0.0005, 0.3344, 0.0497], ["C", 0.1667, 0.5, 0.0627], ["C", 0.3333, 0.8333, 0.0627], ["C", 0.1667, 1.0, 0.0627], ["C", 0.3333, 0.3333, 0.0627], ["C", 0.5, 0.6667, 0.0627], ["C", 0.5, 0.1667, 0.0627], ["C", 0.6667, 0.5, 0.0627], ["C", 0.8333, 0.8333, 0.0627], ["C", 0.6667, 1.0, 0.0627], ["C", 0.8333, 0.3333, 0.0627], ["C", 0.0, 0.6667, 0.0627], ["C", 0.0, 0.1667, 0.0627], ["Si", 0.1667, 0.5, 0.1006], ["Si", 0.3333, 0.8333, 0.1006], ["Si", 0.1667, 1.0, 0.1006], ["Si", 0.3333, 0.3333, 0.1006], ["Si", 0.5, 0.6667, 0.1006], ["Si", 0.5, 0.1667, 0.1006], ["Si", 0.6667, 0.5, 0.1006], ["Si", 0.8333, 0.8333, 0.1006], ["Si", 0.6667, 1.0, 0.1006], ["Si", 0.8333, 0.3333, 0.1006], ["Si", 0.0, 0.6667, 0.1006], ["Si", 0.0, 0.1667, 0.1006], ["C", 0.1667, 0.6667, 0.1132], ["C", 0.3333, 0.0, 0.1132], ["C", 0.1667, 0.1667, 0.1132], ["C", 0.3333, 0.5, 0.1132], ["C", 0.5, 0.8333, 0.1132], ["C", 0.5, 0.3333, 0.1132], ["C", 0.6667, 0.6667, 0.1132], ["C", 0.8333, 0.0, 0.1132], ["C", 0.6667, 0.1667, 0.1132], ["C", 0.8333, 0.5, 0.1132], ["C", 0.0, 0.8333, 0.1132], ["C", 0.0, 0.3333, 0.1132], ["Si", 0.1667, 0.6667, 0.1509], ["Si", 0.3333, 0.0, 0.1509], ["Si", 0.1667, 0.1667, 0.1509], ["Si", 0.3333, 0.5, 0.1509], ["Si", 0.5, 0.8333, 0.1509], ["Si", 0.5, 0.3333, 0.1509], ["Si", 0.6667, 0.6667, 0.1509], ["Si", 0.8333, 0.0, 0.1509], ["Si", 0.6667, 0.1667, 0.1509], ["Si", 0.8333, 0.5, 0.1509], ["Si", 0.0, 0.8333, 0.1509], ["Si", 0.0, 0.3333, 0.1509], ["C", 1.0, 0.5, 0.1633], ["C", 0.1667, 0.8333, 0.1633], ["C", 0.0, 0.0, 0.1633], ["C", 0.1667, 0.3333, 0.1633], ["C", 0.3333, 0.6667, 0.1633], ["C", 0.3333, 0.1667, 0.1633], ["C", 0.5, 0.5, 0.1633], ["C", 0.6667, 0.8333, 0.1633], ["C", 0.5, 1.0, 0.1633], ["C", 0.6667, 0.3333, 0.1633], ["C", 0.8333, 0.6667, 0.1633], ["C", 0.8333, 0.1667, 0.1633], ["Si", 1.0, 0.5, 0.2011], ["Si", 0.1667, 0.8333, 0.2011], ["Si", 0.0, 0.0, 0.2011], ["Si", 0.1667, 0.3333, 0.2011], ["Si", 0.3333, 0.6667, 0.2011], ["Si", 0.3333, 0.1667, 0.2011], ["Si", 0.5, 0.5, 0.2011], ["Si", 0.6667, 0.8333, 0.2011], ["Si", 0.5, 1.0, 0.2011], ["Si", 0.6667, 0.3333, 0.2011], ["Si", 0.8333, 0.6667, 0.2011], ["Si", 0.8333, 0.1667, 0.2011], ["C", 0.1667, 0.6667, 0.2137], ["C", 0.3333, 0.0, 0.2137], ["C", 0.1667, 0.1667, 0.2137], ["C", 0.3333, 0.5, 0.2137], ["C", 0.5, 0.8333, 0.2137], ["C", 0.5, 0.3333, 0.2137], ["C", 0.6667, 0.6667, 0.2137], ["C", 0.8333, 0.0, 0.2137], ["C", 0.6667, 0.1667, 0.2137], ["C", 0.8333, 0.5, 0.2137], ["C", 0.0, 0.8333, 0.2137], ["C", 0.0, 0.3333, 0.2137], ["H", 0.1667, 0.6667, 0.2351], ["H", 0.3333, 0.0, 0.2351], ["H", 0.1667, 0.1667, 0.2351], ["H", 0.3333, 0.5, 0.2351], ["H", 0.5, 0.8333, 0.2351], ["H", 0.5, 0.3333, 0.2351], ["H", 0.6667, 0.6667, 0.2351], ["H", 0.8333, 0.0, 0.2351], ["H", 0.6667, 0.1667, 0.2351], ["H", 0.8333, 0.5, 0.2351], ["H", 0.0, 0.8333, 0.2351], ["H", 0.0, 0.3333, 0.2351], ["Nb", 0.3182, 0.0739, 0.8487], ["O", 0.8315, 0.6388, 0.5814], ["O", 0.0049, 0.6424, 0.8675], ["O", 0.3133, 0.1699, 0.5787], ["O", 0.5767, 0.8673, 0.822], ["Nb", 0.3565, 0.0722, 0.7038], ["O", 0.4252, 0.2656, 0.9231], ["O", 0.1794, 0.8694, 0.9662], ["O", 0.8246, 0.6481, 0.9671], ["Nb", 0.9534, 0.8581, 0.7114], ["O", 0.4354, 0.5367, 0.821], ["O", 0.0495, 0.7536, 0.8085], ["O", 0.8352, 0.1673, 0.5784], ["O", 0.674, 0.7465, 0.92], ["Nb", 0.1806, 0.1689, 0.6056], ["O", 0.3781, 0.2593, 0.7847], ["O", 0.3554, 0.027, 0.8139], ["O", 0.7666, 0.323, 0.9202], ["O", 0.0061, 0.179, 0.618], ["O", 0.9084, 0.9813, 0.7222], ["O", 0.1216, 0.3223, 0.8138], ["O", 0.1495, 0.9662, 0.6991], ["O", 0.6827, 0.332, 0.5781], ["Nb", 0.3709, 0.5333, 0.6072], ["O", 0.5307, 0.6801, 0.8677], ["O", 0.83, 0.1663, 0.9678], ["O", 0.4063, 0.5001, 0.9137], ["O", 0.1956, 0.8447, 0.5816], ["O", 0.5191, 0.0105, 0.9677], ["Nb", 0.3091, 0.3563, 0.8078], ["Nb", 0.3005, 0.9237, 0.6149], ["Nb", 0.4427, 0.7161, 0.8367], ["O", 0.1908, 0.3586, 0.9664], ["Nb", 0.9962, 0.7842, 0.8915], ["O", 0.0211, 0.4887, 0.8246], ["Nb", 0.795, 0.9101, 0.9384], ["O", 0.8419, 0.3257, 0.6181], ["O", 0.1643, 0.3408, 0.579], ["Ga", 0.1337, 0.6106, 0.6443], ["O", 0.9558, 0.5768, 0.6363], ["Ga", 0.6911, 0.1521, 0.944], ["O", 0.5042, 0.0297, 0.5808], ["Ga", 0.0127, 0.3537, 0.6013], ["O", 0.1424, 0.9297, 0.8641], ["O", 0.4727, 0.1495, 0.8718], ["Nb", 0.336, 0.3684, 0.9415], ["O", 0.5875, 0.8018, 0.6739], ["Nb", 0.1097, 0.6738, 0.837], ["O", 0.4244, 0.2343, 0.6878], ["Nb", 0.3199, 0.0638, 0.7764], ["Nb", 0.8349, 0.5097, 0.9425], ["O", 0.9577, 0.7466, 0.7414], ["O", 0.2964, 0.2273, 0.8383], ["O", 0.8133, 0.7188, 0.881], ["O", 0.5229, 0.0868, 0.9219], ["Nb", 0.139, 0.4888, 0.7917], ["Nb", 0.8125, 0.5037, 0.6108], ["O", 0.9778, 0.5037, 0.9665], ["Nb", 0.5924, 0.5936, 0.893], ["O", 0.3107, 0.3421, 0.6219], ["O", 0.0008, 0.0218, 0.58], ["Nb", 0.8217, 0.0081, 0.6055], ["Nb", 0.3616, 0.8823, 0.939], ["O", 0.1937, 0.81, 0.6426], ["O", 0.3789, 0.7853, 0.9139], ["O", 0.6331, 0.3501, 0.6241], ["O", 0.1681, 0.1878, 0.9262], ["O", 0.4832, 0.4817, 0.9672], ["O", 0.9757, 0.6531, 0.9192], ["O", 0.304, 0.1659, 0.9673], ["O", 0.1276, 0.9799, 0.7737], ["O", 0.2688, 0.8514, 0.7647], ["O", 0.6807, 0.3341, 0.9672], ["O", 0.1878, 0.026, 0.6236], ["O", 0.4195, 0.8305, 0.6272], ["O", 0.9834, 0.9892, 0.967], ["O", 0.4337, 0.9633, 0.6862], ["O", 0.0401, 0.5551, 0.7681], ["O", 0.968, 0.9125, 0.919], ["O", 0.4841, 0.503, 0.5802], ["Nb", 0.4275, 0.8152, 0.6643], ["O", 0.5054, 0.6343, 0.6328], ["O", 0.1743, 0.4986, 0.6217], ["Nb", 0.5747, 0.2821, 0.9042], ["O", 0.2746, 0.6609, 0.8067], ["O", 0.9878, 0.4916, 0.5802], ["O", 0.696, 0.0499, 0.6228], ["O", 0.8139, 0.7417, 0.684], ["Nb", 0.7036, 0.7292, 0.653], ["Nb", 0.0766, 0.7523, 0.7707], ["O", 0.3018, 0.765, 0.852], ["O", 0.6962, 0.8631, 0.5801], ["O", 0.6752, 0.8441, 0.9691], ["Nb", 0.1492, 0.0217, 0.9414], ["O", 0.3359, 0.7248, 0.9663], ["O", 0.223, 0.9346, 0.9181], ["O", 0.7572, 0.0375, 0.9229], ["O", 0.828, 0.893, 0.6341], ["O", 0.4048, 0.1103, 0.741], ["O", 0.3477, 0.6555, 0.5802], ["Nb", 0.6368, 0.1875, 0.6084], ["O", 0.5703, 0.4235, 0.8771], ["O", 0.6761, 0.4949, 0.921], ["O", 0.2709, 0.4496, 0.7751], ["O", 0.4616, 0.0916, 0.6287], ["O", 0.737, 0.6087, 0.633], ["O", 0.2601, 0.6424, 0.6722]]}, "structure_after_r2scan": {"lattice_angstrom": [[9.228, 5.328, 0.0], [-9.228, 5.328, 0.0], [0.0, 0.0, 50.073]], "sites_fractional": [["Si", 0.9976, 0.4992, 0.5476], ["Si", 0.1712, 0.8345, 0.5486], ["Si", 0.0003, 0.0014, 0.5472], ["Si", 0.1662, 0.3344, 0.5459], ["Si", 0.3346, 0.6643, 0.5477], ["Si", 0.331, 0.1672, 0.5464], ["Si", 0.498, 0.5, 0.5477], ["Si", 0.6706, 0.8361, 0.5475], ["Si", 0.5006, 0.0042, 0.5479], ["Si", 0.6697, 0.3327, 0.5459], ["Si", 0.8328, 0.661, 0.5489], ["Si", 0.8336, 0.1657, 0.5458], ["C", 0.1675, 0.6664, 0.5359], ["C", 0.3337, 0.0011, 0.5349], ["C", 0.1654, 0.1671, 0.534], ["C", 0.3336, 0.4996, 0.534], ["C", 0.5011, 0.8351, 0.5362], ["C", 0.5009, 0.334, 0.5354], ["C", 0.6677, 0.6667, 0.5361], ["C", 0.8346, 0.9999, 0.534], ["C", 0.6669, 0.1654, 0.534], ["C", 0.8339, 0.5, 0.5341], ["C", 0.0008, 0.8322, 0.5368], ["C", 0.9996, 0.3342, 0.5344], ["Si", 0.1667, 0.6665, 0.4976], ["Si", 0.3333, 0.9999, 0.4972], ["Si", 0.1661, 0.1665, 0.4967], ["Si", 0.3334, 0.5, 0.4968], ["Si", 0.5001, 0.8338, 0.4976], ["Si", 0.5001, 0.3336, 0.4972], ["Si", 0.6669, 0.6665, 0.4976], ["Si", 0.8336, 0.9998, 0.4967], ["Si", 0.6664, 0.166, 0.4967], ["Si", 0.8337, 0.5003, 0.4969], ["Si", 0.0, 0.8328, 0.4979], ["Si", 0.9998, 0.3337, 0.4968], ["C", 0.1667, 0.5, 0.4845], ["C", 0.3333, 0.8333, 0.4845], ["C", 0.1667, 1.0, 0.4845], ["C", 0.3333, 0.3333, 0.4845], ["C", 0.5, 0.6667, 0.4845], ["C", 0.5, 0.1667, 0.4845], ["C", 0.6667, 0.5, 0.4845], ["C", 0.8333, 0.8333, 0.4845], ["C", 0.6667, 1.0, 0.4845], ["C", 0.8333, 0.3333, 0.4845], ["C", 0.0, 0.6667, 0.4845], ["C", 0.0, 0.1667, 0.4845], ["Si", 0.1667, 0.5, 0.4467], ["Si", 0.3333, 0.8333, 0.4467], ["Si", 0.1667, 1.0, 0.4467], ["Si", 0.3333, 0.3333, 0.4467], ["Si", 0.5, 0.6667, 0.4467], ["Si", 0.5, 0.1667, 0.4467], ["Si", 0.6667, 0.5, 0.4467], ["Si", 0.8333, 0.8333, 0.4467], ["Si", 0.6667, 1.0, 0.4467], ["Si", 0.8333, 0.3333, 0.4467], ["Si", 0.0, 0.6667, 0.4467], ["Si", 0.0, 0.1667, 0.4467], ["C", 0.1667, 0.6667, 0.4341], ["C", 0.3333, 0.0, 0.4341], ["C", 0.1667, 0.1667, 0.4341], ["C", 0.3333, 0.5, 0.4341], ["C", 0.5, 0.8333, 0.4341], ["C", 0.5, 0.3333, 0.4341], ["C", 0.6667, 0.6667, 0.4341], ["C", 0.8333, 0.0, 0.4341], ["C", 0.6667, 0.1667, 0.4341], ["C", 0.8333, 0.5, 0.4341], ["C", 0.0, 0.8333, 0.4341], ["C", 0.0, 0.3333, 0.4341], ["Si", 0.1667, 0.6667, 0.3964], ["Si", 0.3333, 0.0, 0.3964], ["Si", 0.1667, 0.1667, 0.3964], ["Si", 0.3333, 0.5, 0.3964], ["Si", 0.5, 0.8333, 0.3964], ["Si", 0.5, 0.3333, 0.3964], ["Si", 0.6667, 0.6667, 0.3964], ["Si", 0.8333, 0.0, 0.3964], ["Si", 0.6667, 0.1667, 0.3964], ["Si", 0.8333, 0.5, 0.3964], ["Si", 0.0, 0.8333, 0.3964], ["Si", 0.0, 0.3333, 0.3964], ["C", 1.0, 0.5, 0.384], ["C", 0.1667, 0.8333, 0.384], ["C", 0.0, 0.0, 0.384], ["C", 0.1667, 0.3333, 0.384], ["C", 0.3333, 0.6667, 0.384], ["C", 0.3333, 0.1667, 0.384], ["C", 0.5, 0.5, 0.384], ["C", 0.6667, 0.8333, 0.384], ["C", 0.5, 1.0, 0.384], ["C", 0.6667, 0.3333, 0.384], ["C", 0.8333, 0.6667, 0.384], ["C", 0.8333, 0.1667, 0.384], ["Si", 1.0, 0.5, 0.3461], ["Si", 0.1667, 0.8333, 0.3461], ["Si", 0.0, 0.0, 0.3461], ["Si", 0.1667, 0.3333, 0.3461], ["Si", 0.3333, 0.6667, 0.3461], ["Si", 0.3333, 0.1667, 0.3461], ["Si", 0.5, 0.5, 0.3461], ["Si", 0.6667, 0.8333, 0.3461], ["Si", 0.5, 1.0, 0.3461], ["Si", 0.6667, 0.3333, 0.3461], ["Si", 0.8333, 0.6667, 0.3461], ["Si", 0.8333, 0.1667, 0.3461], ["C", 0.1667, 0.6667, 0.3336], ["C", 0.3333, 0.0, 0.3336], ["C", 0.1667, 0.1667, 0.3336], ["C", 0.3333, 0.5, 0.3336], ["C", 0.5, 0.8333, 0.3336], ["C", 0.5, 0.3333, 0.3336], ["C", 0.6667, 0.6667, 0.3336], ["C", 0.8333, 0.0, 0.3336], ["C", 0.6667, 0.1667, 0.3336], ["C", 0.8333, 0.5, 0.3336], ["C", 0.0, 0.8333, 0.3336], ["C", 0.0, 0.3333, 0.3336], ["H", 0.1667, 0.6667, 0.3122], ["H", 0.3333, 0.0, 0.3122], ["H", 0.1667, 0.1667, 0.3122], ["H", 0.3333, 0.5, 0.3122], ["H", 0.5, 0.8333, 0.3122], ["H", 0.5, 0.3333, 0.3122], ["H", 0.6667, 0.6667, 0.3122], ["H", 0.8333, 0.0, 0.3122], ["H", 0.6667, 0.1667, 0.3122], ["H", 0.8333, 0.5, 0.3122], ["H", 0.0, 0.8333, 0.3122], ["H", 0.0, 0.3333, 0.3122], ["Si", 0.9972, 0.4989, 0.9999], ["Si", 0.1672, 0.8354, 0.9999], ["Si", 0.995, 0.996, 0.0002], ["Si", 0.1681, 0.3357, 0.999], ["Si", 0.3332, 0.675, 0.9985], ["Si", 0.3289, 0.1633, 0.0006], ["Si", 0.497, 0.496, 0.9999], ["Si", 0.666, 0.832, 0.0014], ["Si", 0.5048, 0.0005, 0.0003], ["Si", 0.6666, 0.3328, 0.0011], ["Si", 0.8313, 0.6617, 0.9995], ["Si", 0.8326, 0.1673, 0.9999], ["C", 0.1643, 0.667, 0.0119], ["C", 0.3353, 1.0, 0.0123], ["C", 0.1628, 0.1655, 0.0122], ["C", 0.3333, 0.5043, 0.0113], ["C", 0.5007, 0.8334, 0.013], ["C", 0.497, 0.3302, 0.0125], ["C", 0.6651, 0.6632, 0.012], ["C", 0.8326, 0.9999, 0.0128], ["C", 0.667, 0.1671, 0.0131], ["C", 0.8324, 0.4993, 0.0134], ["C", 0.9981, 0.8312, 0.0121], ["C", 0.0015, 0.334, 0.0118], ["Si", 0.1661, 0.6666, 0.0499], ["Si", 0.334, 0.0001, 0.0502], ["Si", 0.1654, 0.1664, 0.0501], ["Si", 0.3332, 0.5013, 0.0496], ["Si", 0.4999, 0.833, 0.0503], ["Si", 0.4993, 0.3325, 0.0503], ["Si", 0.6662, 0.6654, 0.0501], ["Si", 0.8335, 0.0003, 0.0503], ["Si", 0.6666, 0.1665, 0.0504], ["Si", 0.8334, 0.5002, 0.0505], ["Si", 0.9994, 0.8323, 0.05], ["Si", 0.0006, 0.3335, 0.0498], ["C", 0.1667, 0.5, 0.0627], ["C", 0.3333, 0.8333, 0.0627], ["C", 0.1667, 1.0, 0.0627], ["C", 0.3333, 0.3333, 0.0627], ["C", 0.5, 0.6667, 0.0627], ["C", 0.5, 0.1667, 0.0627], ["C", 0.6667, 0.5, 0.0627], ["C", 0.8333, 0.8333, 0.0627], ["C", 0.6667, 1.0, 0.0627], ["C", 0.8333, 0.3333, 0.0627], ["C", 0.0, 0.6667, 0.0627], ["C", 0.0, 0.1667, 0.0627], ["Si", 0.1667, 0.5, 0.1006], ["Si", 0.3333, 0.8333, 0.1006], ["Si", 0.1667, 1.0, 0.1006], ["Si", 0.3333, 0.3333, 0.1006], ["Si", 0.5, 0.6667, 0.1006], ["Si", 0.5, 0.1667, 0.1006], ["Si", 0.6667, 0.5, 0.1006], ["Si", 0.8333, 0.8333, 0.1006], ["Si", 0.6667, 1.0, 0.1006], ["Si", 0.8333, 0.3333, 0.1006], ["Si", 0.0, 0.6667, 0.1006], ["Si", 0.0, 0.1667, 0.1006], ["C", 0.1667, 0.6667, 0.1132], ["C", 0.3333, 0.0, 0.1132], ["C", 0.1667, 0.1667, 0.1132], ["C", 0.3333, 0.5, 0.1132], ["C", 0.5, 0.8333, 0.1132], ["C", 0.5, 0.3333, 0.1132], ["C", 0.6667, 0.6667, 0.1132], ["C", 0.8333, 0.0, 0.1132], ["C", 0.6667, 0.1667, 0.1132], ["C", 0.8333, 0.5, 0.1132], ["C", 0.0, 0.8333, 0.1132], ["C", 0.0, 0.3333, 0.1132], ["Si", 0.1667, 0.6667, 0.1509], ["Si", 0.3333, 0.0, 0.1509], ["Si", 0.1667, 0.1667, 0.1509], ["Si", 0.3333, 0.5, 0.1509], ["Si", 0.5, 0.8333, 0.1509], ["Si", 0.5, 0.3333, 0.1509], ["Si", 0.6667, 0.6667, 0.1509], ["Si", 0.8333, 0.0, 0.1509], ["Si", 0.6667, 0.1667, 0.1509], ["Si", 0.8333, 0.5, 0.1509], ["Si", 0.0, 0.8333, 0.1509], ["Si", 0.0, 0.3333, 0.1509], ["C", 1.0, 0.5, 0.1633], ["C", 0.1667, 0.8333, 0.1633], ["C", 0.0, 0.0, 0.1633], ["C", 0.1667, 0.3333, 0.1633], ["C", 0.3333, 0.6667, 0.1633], ["C", 0.3333, 0.1667, 0.1633], ["C", 0.5, 0.5, 0.1633], ["C", 0.6667, 0.8333, 0.1633], ["C", 0.5, 1.0, 0.1633], ["C", 0.6667, 0.3333, 0.1633], ["C", 0.8333, 0.6667, 0.1633], ["C", 0.8333, 0.1667, 0.1633], ["Si", 1.0, 0.5, 0.2011], ["Si", 0.1667, 0.8333, 0.2011], ["Si", 0.0, 0.0, 0.2011], ["Si", 0.1667, 0.3333, 0.2011], ["Si", 0.3333, 0.6667, 0.2011], ["Si", 0.3333, 0.1667, 0.2011], ["Si", 0.5, 0.5, 0.2011], ["Si", 0.6667, 0.8333, 0.2011], ["Si", 0.5, 1.0, 0.2011], ["Si", 0.6667, 0.3333, 0.2011], ["Si", 0.8333, 0.6667, 0.2011], ["Si", 0.8333, 0.1667, 0.2011], ["C", 0.1667, 0.6667, 0.2137], ["C", 0.3333, 0.0, 0.2137], ["C", 0.1667, 0.1667, 0.2137], ["C", 0.3333, 0.5, 0.2137], ["C", 0.5, 0.8333, 0.2137], ["C", 0.5, 0.3333, 0.2137], ["C", 0.6667, 0.6667, 0.2137], ["C", 0.8333, 0.0, 0.2137], ["C", 0.6667, 0.1667, 0.2137], ["C", 0.8333, 0.5, 0.2137], ["C", 0.0, 0.8333, 0.2137], ["C", 0.0, 0.3333, 0.2137], ["H", 0.1667, 0.6667, 0.2351], ["H", 0.3333, 0.0, 0.2351], ["H", 0.1667, 0.1667, 0.2351], ["H", 0.3333, 0.5, 0.2351], ["H", 0.5, 0.8333, 0.2351], ["H", 0.5, 0.3333, 0.2351], ["H", 0.6667, 0.6667, 0.2351], ["H", 0.8333, 0.0, 0.2351], ["H", 0.6667, 0.1667, 0.2351], ["H", 0.8333, 0.5, 0.2351], ["H", 0.0, 0.8333, 0.2351], ["H", 0.0, 0.3333, 0.2351], ["Nb", 0.3205, 0.0194, 0.849], ["O", 0.8289, 0.6349, 0.5812], ["O", 0.9917, 0.5913, 0.8674], ["O", 0.3118, 0.1663, 0.5789], ["O", 0.5578, 0.8035, 0.8187], ["Nb", 0.3524, 0.0177, 0.7046], ["O", 0.4353, 0.2392, 0.9246], ["O", 0.1795, 0.8594, 0.9671], ["O", 0.8262, 0.6457, 0.9663], ["Nb", 0.9472, 0.7994, 0.7124], ["O", 0.4277, 0.4718, 0.8188], ["O", 0.0347, 0.6809, 0.8086], ["O", 0.8354, 0.1633, 0.5788], ["O", 0.6674, 0.7132, 0.9191], ["Nb", 0.1808, 0.1659, 0.6057], ["O", 0.3591, 0.1837, 0.7845], ["O", 0.3535, 0.9641, 0.8143], ["O", 0.7657, 0.2979, 0.9224], ["O", 0.0046, 0.1731, 0.6182], ["O", 0.9082, 0.9224, 0.7258], ["O", 0.1125, 0.2549, 0.816], ["O", 0.1455, 0.9014, 0.7022], ["O", 0.6825, 0.3282, 0.5784], ["Nb", 0.3665, 0.5304, 0.6067], ["O", 0.526, 0.6328, 0.8654], ["O", 0.8325, 0.1687, 0.968], ["O", 0.4058, 0.464, 0.9132], ["O", 0.1925, 0.8408, 0.5813], ["O", 0.5199, 0.9997, 0.9674], ["Nb", 0.2971, 0.289, 0.8069], ["Nb", 0.2983, 0.9196, 0.6143], ["Nb", 0.4311, 0.6506, 0.8341], ["O", 0.1901, 0.3439, 0.966], ["Nb", 0.9923, 0.7436, 0.8914], ["O", 0.0016, 0.4142, 0.8258], ["Nb", 0.795, 0.8687, 0.9387], ["O", 0.8396, 0.3177, 0.618], ["O", 0.1631, 0.3374, 0.579], ["Ga", 0.1256, 0.6042, 0.6425], ["O", 0.9441, 0.5671, 0.6363], ["Ga", 0.7015, 0.1172, 0.9415], ["O", 0.5031, 0.026, 0.5807], ["Ga", 0.0077, 0.3447, 0.6004], ["O", 0.1466, 0.8792, 0.8651], ["O", 0.4718, 0.1088, 0.8721], ["Nb", 0.3336, 0.3416, 0.9429], ["O", 0.5926, 0.7756, 0.6753], ["Nb", 0.0918, 0.6014, 0.8376], ["O", 0.4037, 0.1854, 0.6925], ["Nb", 0.311, 0.9898, 0.7768], ["Nb", 0.8267, 0.4861, 0.9446], ["O", 0.9451, 0.6768, 0.7412], ["O", 0.2901, 0.1654, 0.8377], ["O", 0.8113, 0.6843, 0.8806], ["O", 0.5343, 0.0558, 0.9202], ["Nb", 0.1139, 0.409, 0.7925], ["Nb", 0.8069, 0.4941, 0.6096], ["O", 0.9786, 0.4965, 0.9673], ["Nb", 0.5882, 0.5546, 0.8926], ["O", 0.3108, 0.341, 0.6218], ["O", 0.0002, 0.0179, 0.5802], ["Nb", 0.8216, 0.9993, 0.6057], ["Nb", 0.3664, 0.8603, 0.9391], ["O", 0.1831, 0.8001, 0.6407], ["O", 0.3894, 0.7619, 0.915], ["O", 0.6309, 0.3388, 0.6243], ["O", 0.1724, 0.1637, 0.9257], ["O", 0.4811, 0.4682, 0.9672], ["O", 0.976, 0.6211, 0.9191], ["O", 0.3038, 0.1553, 0.9676], ["O", 0.1183, 0.9069, 0.7744], ["O", 0.2538, 0.7735, 0.7658], ["O", 0.678, 0.3424, 0.9686], ["O", 0.1893, 0.0263, 0.6245], ["O", 0.4137, 0.8237, 0.6255], ["O", 0.9845, 0.9754, 0.9667], ["O", 0.4408, 0.933, 0.6831], ["O", 0.0167, 0.4803, 0.7694], ["O", 0.9704, 0.875, 0.9199], ["O", 0.4822, 0.5015, 0.5805], ["Nb", 0.4339, 0.7846, 0.6611], ["O", 0.4977, 0.6407, 0.6331], ["O", 0.1682, 0.491, 0.6207], ["Nb", 0.5763, 0.2505, 0.9043], ["O", 0.2546, 0.5815, 0.8054], ["O", 0.9836, 0.4866, 0.5803], ["O", 0.694, 0.0389, 0.6231], ["O", 0.8181, 0.7113, 0.6824], ["Nb", 0.7084, 0.7175, 0.6529], ["Nb", 0.0604, 0.6792, 0.7707], ["O", 0.2857, 0.6883, 0.8509], ["O", 0.6954, 0.8582, 0.5802], ["O", 0.6758, 0.8329, 0.9688], ["Nb", 0.1502, 0.9969, 0.9416], ["O", 0.3337, 0.71, 0.9668], ["O", 0.2319, 0.9141, 0.9189], ["O", 0.7785, 0.0116, 0.9236], ["O", 0.8317, 0.8845, 0.6342], ["O", 0.3994, 0.0372, 0.742], ["O", 0.343, 0.6512, 0.5801], ["Nb", 0.6358, 0.1782, 0.6084], ["O", 0.5663, 0.3843, 0.8767], ["O", 0.6791, 0.4716, 0.9198], ["O", 0.242, 0.3664, 0.7748], ["O", 0.4611, 0.0839, 0.6288], ["O", 0.7157, 0.5911, 0.6303], ["O", 0.2566, 0.6281, 0.6696]]}, "definitions": "The barrier for holes is the channel's valence edge less the insulator's, and that for electrons is the insulator's conduction edge less the channel's. By our own rule, the glass's valence edge passes over one filled level for every 20 anions, which in oxides usually puts it 0.2 to 0.7 eV under the highest, and with nitrogen can put it further. Its conduction edge passes over up to as many empty levels that are spread over fewer than ten atoms.", "notes_on_the_results": {"known_limit": "Against 12 measured cases on GaN and SiC, ten of this method's conduction edges were within about 0.8 eV, as often high as low. MgO's was about 3 eV too low, and that of an oxide of Al and Ti 1.5 eV too high. So a change in the barrier for electrons between insulators was no better than predicting none. "}, "run_times": ["r²SCAN and HSE06 on the channel's crystal (8 atoms): 8 s on 16 vCPUs (Intel Xeon).", "melt, quench and vibrations of the glass with PET-MAD, 6 runs (102 atoms): 2,081 to 2,597 s each on 4 vCPUs (AMD EPYC).", "r²SCAN relaxation of the glass in the DFT code, 6 runs (102 atoms): 242 to 1,016 s each on 16 vCPUs (AMD EPYC, Intel Xeon).", "levels of the glass in the DFT code, once with HSE06 and twice with dielectric-dependent PBE0, 6 runs (102 atoms): 358 to 429 s each on 16 vCPUs (AMD EPYC).", "melt and quench of the insulator on the channel with PET-MAD, 10 runs (275 atoms): 618 to 1,947 s each on 16 vCPUs (AMD EPYC, Intel Xeon).", "r²SCAN relaxation of the stack in the DFT code, 10 runs (371 atoms): 246 to 676 s each on 16 vCPUs (AMD EPYC, Intel Xeon)."]}